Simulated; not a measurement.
{"formula": "Ca2MgIn8", "space_group": "P4/mmm", "property": "optical response and colour of a metal", "method": {"name": "r²SCAN", "program": "dft", "known_error": "In our tests on 21 metals, its reflectance near 633 nm missed the measured one by 4 percentage points in the median, but by 19 to 28 in copper, TiN and AuAl₂, and in an earlier test by 38 in VN."}, "notes": ["The spectrum is that of independent particles, without local fields or spin–orbit coupling. The free electrons' damping isn't calculated, but taken as 0.1 eV. The transitions between bands are smeared by 0.1 eV, and their lifetimes, which would smooth peaks and dips, are left out.", "A reflectance is a flat surface's at normal incidence, and the colour is that of its mirror reflection in daylight. They and ε are means over polarisations. The film is free-standing and has that mean ε, and the sunlight is AM1.5G. The sphere is far smaller than the wavelength, and a value for a range is a mean over photon energy.", "The lowest plasmon is taken as the first energy at which ε₁ rises through zero with an ε₂ under 2, or under 5 if that zero is sharp. The strongest peak of energy loss can lie far higher. Over 8 eV ε₁ often grazes zero, so the plasmon can be many eV wide, and another zero could have counted. Its energy hasn't been tested against measurement."], "structure": {"cell": {"a": 4.871, "c": 12.107}, "sites": [["Ca", "2g", 0, 0, 0.316], ["Mg", "1a", 0, 0, 0], ["In", "2e", 0, 0.5, 0.5], ["In", "2h", 0.5, 0.5, 0.3096], ["In", "4i", 0, 0.5, 0.1356]], "relaxed_in": "r²SCAN", "starting_structure": "a calculated one from the Alexandria database"}, "values": {"unscreened_plasma_energy_of_free_electrons_eV": 5.97, "polarisation_of_plasmon_and_onset": "none, as they are those of the mean ε", "lowest_plasmon_eV": 11.28, "interband_onset_eV": null, "reflectance_percent": {"450 nm": 78, "550 nm": 79, "633 nm": 81, "650 nm": 82}, "permittivity_at_633_nm": {"ε1": -24, "ε2": 16}, "interband_ε2": {"0.5 eV": 128, "0.75 eV": 72, "1 eV": 58, "1.25 eV": 40, "1.5 eV": 28, "2 eV": 15, "3 eV": 5.9, "5 eV": 3.9}, "plasmonic_quality_−ε1/ε2_at_633_nm": 1.5, "colour_CIELAB": {"L*": 92, "a*": 0, "b*": 1, "C*": 1}, "sunlight_absorbed_by_an_opaque_piece_percent": 18, "daylight_through_a_10_nm_film_percent": 22, "width_of_hyperbolic_range_eV": 0.0, "absorption_of_a_small_sphere_in_water_um2_per_um3": {"400 to 700 nm": 11, "700 to 1350 nm": 2.0}, "mean_interband_ε2_from_800_to_2500_nm": 59}, "ground_state": {"method": "r²SCAN", "program": "dft", "energy_above_hull_meV_per_atom": 51, "magnetic_order": "none"}, "notes_on_the_results": {"notes": ["With the transitions between bands, the lowest plasmon lies at 11.28 eV, where the mean ε₁ rises through zero and ε₂, with the free electrons' part, is 0.16.", "The mean ε₂ of the transitions between bands is already over 1 at 0.3 eV, the lowest energy that is looked at, so no onset is given. A clear window, in which it stays under 1 just above the plasmon, is looked for only where the plasmon lies under 5 eV.", "The absorption of a small sphere of it in water has no strong, clear peak between 0.5 and 5 eV, but rises to 122 μm² per μm³ by 5 eV. The sphere's plasmon needs ε₁ near −3.5 and a small ε₂."]}, "run_times": {"this_property": ["r²SCAN single point with independent-particle optics (11 atoms, 200 k-points, 158 bands, k·p interpolation between the k-points): 2.3 min on 4 vCPUs (AMD EPYC)."]}}